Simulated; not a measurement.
{"formula": "Ni6Si2B", "space_group": "P-62m", "property": "phonon-limited electrical resistivity", "method": {"name": "An attempt at harmonic phonons and their coupling to the electrons by linear response in r²SCAN, without spin–orbit coupling", "program": "dft", "known_error": "In our tests, several metals that have been made had an imaginary phonon in PBEsol, and of the 48 that didn't, three had one in r²SCAN."}, "structure": {"cell": {"a": 6.071, "c": 2.819}, "sites": [["Ni", "3f", 0.245, 0, 0], ["Ni", "3g", 0.6106, 0, 0.5], ["Si", "2c", "1/3", "2/3", 0], ["B", "1b", 0, 0, 0.5]], "relaxed_in": "r²SCAN", "starting_structure": "a measured one from the Crystallography Open Database"}, "values": {"resistivity_300K_microohm_cm": null}, "ground_state": {"method": "r²SCAN", "program": "dft", "energy_above_hull_meV_per_atom": 0, "magnetic_order": "none"}, "notes_on_the_results": {"notes": ["No value is given. In r²SCAN it has an imaginary harmonic phonon, of 2.6i meV at q = (0.5, 0, 0.5) in the reciprocal axes of the cell that is given, but the energy's curvature along that mode is only −0.072 eV/Å². That is small enough to be an error of the meshes or the functional. In that phonon, Ni has 66% of the atoms' mean square displacement, Si 19% and B 15%. That displacement is 55% in the plane of a and b and 45% along c. Of the mean square motion between Ni and its nearest neighbours (B, Si and Ni), 10% is along the bonds and the rest across them. There were 2 runs, in which the phonons' mesh, the k-points and the Fermi surface's mesh stood for supercells of the following widths. At 11, 34 and 90 Å, a calculated phonon was imaginary, at 2.5i meV. At 11, 45 and 90 Å, a calculated phonon was imaginary, at 2.6i meV."]}, "run_times": {"this_property": ["r²SCAN single point, 2 runs (9 atoms): 5 s (128 k-points) and 25 s (1,088 k-points) on 4 vCPUs (Intel Xeon).", "r²SCAN relaxation (9 atoms, 468 k-points, 5 steps): 28 s on 4 vCPUs (Intel Xeon).", "r²SCAN DFPT electron–phonon coupling with its ground state, Boltzmann resistivity and Eliashberg equations, stopped early after an imaginary phonon, 2 runs (9 atoms, 16-point q-mesh): 3.8 min (432 k-points) and 4.9 min (1,024 k-points) on 60 vCPUs (Intel Xeon).", "Together these used 8.7 vCPU-hours."]}}